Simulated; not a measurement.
{"formula": "Hf5ZrIn6", "space_group": "Cmmm", "property": "electric field gradients and quadrupole couplings", "method": {"name": "r²SCAN", "program": "dft", "known_error": "In our tests on 74 crystals, 83 quadrupole couplings of various elements lay typically 10% from the measured ones, and within 25% four times in five, though small ones can be far off."}, "notes": ["The gradients are for atoms at rest. Vzz is the tensor's principal value of largest size. A coupling is the size of eQVzz/h, for the isotope's tabulated quadrupole moment Q (Stone, IAEA, INDC(NDS)-0833, 2021). A site's number counts its element's sites in the structure's order.", "Spin–orbit coupling is left out, which can move the gradients at and beside Hf and In. In our tests it moved some heavy elements' by next to nothing, and Bi's in Bi₂Se₃ by over half."], "caution": "Some of these results are doubtful; see the notes after them.", "structure": {"cell": {"a": 4.394, "b": 13.188, "c": 8.88}, "sites": [["Hf", "2a", 0, 0, 0], ["Hf", "4i", 0, 0.3333, 0], ["Hf", "4j", 0, 0.3321, 0.5], ["Zr", "2d", 0, 0, 0.5], ["In", "4l", 0, 0.5, 0.2493], ["In", "8n", 0, 0.1669, 0.2492]], "relaxed_in": "r²SCAN", "starting_structure": "a calculated one from the Alexandria database"}, "values": {"sites": {"Hf1": {"Vzz_1e21_V_per_m2": 15.8, "asymmetry": 0.03, "isotope": "177Hf", "quadrupole_coupling_size_MHz": 1288, "highest_NQR_line_MHz": 276}, "Hf2": {"Vzz_1e21_V_per_m2": 15.4, "asymmetry": 0.02, "isotope": "177Hf", "quadrupole_coupling_size_MHz": 1259, "highest_NQR_line_MHz": 270}, "Hf3": {"Vzz_1e21_V_per_m2": 15.4, "asymmetry": 0.01, "isotope": "177Hf", "quadrupole_coupling_size_MHz": 1253, "highest_NQR_line_MHz": 268}, "Zr": {"Vzz_1e21_V_per_m2": 5.42, "asymmetry": 0.04, "isotope": "91Zr", "quadrupole_coupling_size_MHz": 23.1, "highest_NQR_line_MHz": 6.92}, "In1": {"Vzz_1e21_V_per_m2": -14.1, "asymmetry": 0.01, "Vzz_axis": "along c", "isotope": "115In", "quadrupole_coupling_size_MHz": 264, "highest_NQR_line_MHz": 43.9}, "In2": {"Vzz_1e21_V_per_m2": -14.1, "asymmetry": 0.01, "Vzz_axis": "along c", "isotope": "115In", "quadrupole_coupling_size_MHz": 264, "highest_NQR_line_MHz": 44.0}}}, "ground_state": {"method": "r²SCAN", "program": "dft", "energy_above_hull_meV_per_atom": 0, "magnetic_order": "none"}, "notes_on_the_results": {"notes": ["By Löwdin's projections, In1's p orbital along the axis of Vzz holds 0.96 electrons, and the two across it 0.72 each on average; In2's p orbital along the axis of Vzz holds 0.96 electrons, and the two across it 0.72 each on average. These counts move charge from anions to cations, so they compare only between sites with like neighbours, and to about 0.03 electron. In our tests such counts followed large changes of a gradient, but not always those of about 10%.", "At Hf1, Hf2, Hf3 and Zr, a coarser mesh of k-points may change the gradient by up to a quarter, or by 0.04 × 10²¹ V/m² where it is small."]}, "run_times": {"this_property": ["r²SCAN single point with electric field gradients, 2 runs (12 atoms): 10 s (400 k-points) and 28 s (750 k-points) on 16 vCPUs (AMD EPYC).", "r²SCAN single point (12 atoms, 400 k-points): 29 s on 16 vCPUs (Intel Xeon).", "Together these used 18 vCPU-minutes."]}}